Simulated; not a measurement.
{"material": "amorphous Pb₂₆Al₁₇Bi₁₂Te₄₅ oxide", "nominal_atomic_percent": {"Al": 6.55, "Bi": 4.62, "O": 61.46, "Pb": 10.02, "Te": 17.34}, "how_its_cells_were_made": "The learned potential PET-MAD-S 1.6 cooled 6 melts of about 100 atoms (starting temperature 3200 to 3500 K) at 71 to 77 K/ps, with its pressure corrected to DFT's, to 45% of their starting temperature, and then to 300 K in a few ps. VASP, in r²SCAN+rVV10 without spin, then relaxed each glass's atoms and volume at 0 K. Springs kept the hot anions from pairing. So fast a quench leaves more disorder than a real glass has, and the composition may really crystallise or unmix.", "cell": "Number 4 of 6. One cell's values scatter about the glass's.", "atoms_in_the_cell": {"Al": 6, "Bi": 4, "O": 59, "Pb": 10, "Te": 17}, "structure": {"method": "A learned potential's quench, last relaxed in r²SCAN+rVV10 by our DFT code.", "cubic_cell_side_angstrom": 11.689, "positions_angstrom": {"Al": [[8.55, 1.26, 9.1], [8.35, 10.35, 10.88], [1.8, 6.53, 0.92], [7.11, 6.77, 4.39], [5.51, 9.54, 4.64], [11.06, 5.84, 10.83]], "Bi": [[8.78, 9.21, 5.57], [5.01, 11.52, 11.23], [5.75, 7.67, 7.45], [3.03, 1.65, 8.82]], "O": [[1.84, 9.71, 5.58], [5.32, 0.44, 9.03], [8.72, 7.68, 3.97], [9.83, 3.24, 6.71], [7.86, 5.06, 4.64], [0.67, 7.23, 5.04], [2.36, 11.24, 8.31], [6.34, 9.64, 8.15], [7.21, 7.32, 9.32], [0.62, 10.41, 1.48], [4.52, 8.89, 1.53], [1.12, 2.22, 9.74], [2.31, 7.32, 7.0], [10.31, 1.3, 8.82], [8.23, 0.37, 10.57], [10.87, 0.26, 5.37], [7.35, 0.8, 2.53], [9.44, 4.7, 2.22], [9.48, 10.19, 0.63], [1.52, 0.4, 3.78], [2.82, 5.62, 11.46], [6.93, 10.26, 5.46], [2.96, 3.07, 1.16], [3.16, 0.81, 10.67], [6.11, 8.18, 3.75], [8.13, 2.97, 9.23], [4.43, 10.73, 3.97], [9.81, 7.07, 10.55], [7.42, 7.49, 6.13], [10.73, 0.83, 2.74], [4.05, 9.68, 10.36], [11.52, 11.17, 10.75], [3.0, 4.64, 5.56], [1.29, 9.11, 9.57], [9.5, 5.48, 8.45], [4.08, 3.49, 10.14], [4.49, 8.83, 5.97], [5.37, 6.07, 5.01], [6.31, 1.67, 4.89], [7.06, 6.09, 2.55], [2.27, 6.04, 2.52], [8.98, 10.17, 3.51], [3.55, 7.18, 9.42], [5.38, 1.93, 0.55], [7.8, 3.35, 0.31], [0.73, 2.12, 7.08], [7.82, 0.37, 7.73], [3.18, 11.18, 1.12], [10.13, 5.93, 5.85], [4.6, 3.79, 3.54], [10.42, 8.18, 2.01], [0.72, 5.99, 9.66], [11.16, 8.13, 7.4], [8.86, 2.63, 4.0], [0.14, 6.08, 0.68], [6.83, 9.71, 11.38], [2.03, 8.28, 0.71], [10.19, 4.27, 10.83], [9.25, 9.53, 9.61]], "Pb": [[11.2, 2.46, 4.95], [1.4, 1.06, 0.41], [5.53, 8.0, 11.17], [2.92, 11.65, 5.45], [9.09, 1.39, 0.98], [4.96, 1.2, 2.92], [2.21, 3.96, 3.2], [11.56, 10.69, 8.42], [11.01, 6.16, 2.96], [4.8, 6.71, 2.5]], "Te": [[0.21, 6.57, 6.79], [11.34, 9.6, 0.09], [4.8, 4.29, 5.36], [11.52, 11.17, 3.74], [6.09, 11.39, 7.44], [7.97, 0.99, 4.34], [8.84, 4.84, 6.77], [4.54, 3.59, 0.27], [2.59, 8.02, 5.28], [2.94, 9.4, 8.82], [8.31, 4.34, 10.52], [11.44, 2.81, 8.51], [7.78, 4.28, 2.87], [8.67, 8.77, 2.28], [9.04, 7.71, 8.93], [2.59, 5.58, 9.58], [2.8, 9.55, 1.95]]}}, "density": {"method": "The volume that VASP's r²SCAN+rVV10 gave after the learned potential's quench.", "known_error": "It was 4% from the measured density (root mean square) in 45 oxide glasses and dense films.", "g_per_cm3": 6.43}, "thermal_conductivity": {"method": "Calculated by the harmonic theory of Allen and Feldman, in r²SCAN+rVV10 without spin, by our plane-wave PAW DFT code. That relaxed the cell's atoms again at its volume, to 0.003 eV/Å, and found its force constants by perturbation theory, at 500 eV and Γ. They were interpolated to 4×4×4 wavevectors, with the long-ranged forces of the Born charges. A mode's diffusivity sums its couplings to the others by the heat flux, and we gave that sum's delta function a Gaussian's standard deviation of 0.9 meV, which is four spacings of the lower half of the modes. The modes have Bose–Einstein statistics, and the structure is frozen at every temperature. Anharmonicity, the long free paths of sound waves, any electrons' heat and a film's interfaces are left out.", "known_error": "It usually reads low, and it failed its check on films. For about 55 bulk oxide glasses at room temperature, it gave a median 0.8 of the measured value, and 0.65 to 1.1 for eight in ten. About a quarter of those were measured as diffusivities, which we multiplied by our own heat capacities. For 19 oxide and nitride films the median was 0.8 too, but that range was 0.5 to 1.6, and it predicted the changes between one laboratory's films no better than assuming none. In–Zn and In–Ga–Zn oxides read 0.45 to 0.75, and no oxide of Hf or Zr could be checked. Other temperatures are nearly unchecked, and the cold values can be much lower still, as Si₃N₄'s was at 100 K.", "at_300_k_w_per_m_k": 0.402, "along_x_y_and_z_at_300_k_w_per_m_k": [0.436, 0.384, 0.386], "by_temperature_w_per_m_k": {"100 K": 0.233, "150 K": 0.301, "200 K": 0.347, "250 K": 0.379, "300 K": 0.402, "400 K": 0.431, "500 K": 0.447, "600 K": 0.456}}, "dielectric_response": {"method": "Perturbation theory in r²SCAN+rVV10 by our DFT code, on a shifted 2×2×2 mesh, with the ions' part from the harmonic modes at Γ. One soft mode can dominate that part in a cell.", "known_error": "These weren't themselves checked against measurements. In 356 oxide cells both constants were a median 2% above those of a method in VASP, whose static constant erred by about 25% against measured oxides. That one was 1.6 to 1.8 times too high for five of nine films with much La or Zr, and only 0.4 to 0.6 of the four highest measured constants, those of Nb₂O₅, SrTa₂O₆, LaLuO₃ and a bismuth borate.", "electronic_dielectric_constant": 4.37, "static_dielectric_constant": 17.7, "mean_born_charges_e": {"Al": 2.93, "Bi": 4.07, "O": -2.16, "Pb": 3.05, "Te": 3.71}}, "run_times": ["r²SCAN+rVV10 relaxation, perturbation theory with a field and Allen–Feldman sums in our DFT code (96 atoms): 777 s on 16 vCPUs (AMD EPYC)."]}